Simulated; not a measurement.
{"formula": "MgB9N", "space_group": "R-3m", "property": "pair of antisites", "of": {"defect": "B and Mg on each other's sites", "ends_as": "another defect, in which an exchanged atom lies far from the site that it was given", "charge": 0}, "method": {"name": "r²SCAN supercell, relaxed in a fixed cell", "program": "dft", "known_error": "It wasn't checked against measurement; in seven tests a larger cell changed it by up to 0.34 eV, and may change it by more where the two atoms aren't neighbours or leave their sites."}, "notes": ["Two nearby atoms of unlike elements, from among B and Mg, were exchanged in a supercell of 132 atoms that repeats every 10.7 Å, and all atoms were relaxed in the fixed cell.", "Only the neutral defect was calculated, though in a crystal with a gap a charged one may cost less.", "An element's sites are numbered in the order in which the structure lists them.", "The remaining notes are on the crystal's structure and ground state.", "The gap in r²SCAN is typically 20 to 30% too narrow, by our tests."], "caution": "Some of these results are doubtful; see the notes after them.", "structure": {"cell": {"a": 5.478, "c": 19.987}, "sites": [["Mg", "6c", 0, 0, 0.1959], ["B", "18h", 0.1059, 0.8941, 0.5361], ["B", "18h", 0.1078, 0.8922, 0.0676], ["B", "18h", 0.1562, 0.8438, 0.6827], ["N", "6c", 0, 0, 0.3004]], "relaxed_in": "r²SCAN", "starting_structure": "a measured one from the Crystallography Open Database"}, "values": {"energy_to_exchange_two_nearby_atoms_eV": 7.63}, "ground_state": {"method": "r²SCAN", "program": "dft", "energy_above_hull_meV_per_atom": 0, "magnetic_order": "none"}, "notes_on_the_results": {"notes": ["The cheapest pair that stays exchanged is B1–Mg (3.99 Å), whose exchange takes 7.63 eV.", "The exchanged Mg ends 1.3 Å from the site that it was given, so the energy is that of what the swap turns into, and not of a plain pair of antisites. The distances that shorten by 0.4 Å or more, to under 3.6 Å, are 1 B–N from 2.09 to 1.46 Å, 1 B–B from 2.52 to 1.61 Å, 1 B–Mg from 3.05 to 2.24 Å, 1 Mg–N from 3.42 to 2.28 Å, 2 B–Mg from 3.01 to 2.45 Å, 1 B–Mg from 3.64 to 2.47 Å and 23 more, which may include new bonds. Besides, 3 B and 1 Mg move by 0.6 to 1.3 Å.", "It has a moment of 2.00 μB. The crystal's gap in r²SCAN is 1.89 eV, and the swap leaves 2.0 empty states in it, about 1.3 eV above the valence band. Its filled levels lie up to about 0.2 eV above the valence band.", "A learned potential (PET-OMat) gave DFT its first guesses, and found no other low minimum by pushing the atoms around this pair, leaving aside any in which it goes back. Also relaxed: B2–Mg (3.12 Å), 0.10 eV higher; B3–Mg (2.84 Å), 0.33 eV higher. B1–Mg (2.52 Å) and B1–Mg (2.80 Å) don't count, since in that potential one of the two atoms goes back to its own site. Further pairs were relaxed only with that potential, which puts B1–Mg (4.17 Å) higher, though it can misrank them, but can't rule out B2–Mg (2.76 Å)."]}, "run_times": {"this_property": ["The learned potential PET-OMat, relaxations of a supercell with an antisite pair, 2 runs (132 atoms): 89 s (2 defect positions) and 2.3 min (5 defect positions) on 16 vCPUs (AMD EPYC).", "r²SCAN relaxation in a fixed cell, 6 runs (132 atoms, 8 k-points): from 89 s (5 steps) to 6.0 min (18 steps) on 16 vCPUs (AMD EPYC), summing to 21 min.", "r²SCAN single point, 8 runs (132 atoms): from 28 s (18 k-points) to 4.0 min (18 k-points, spin-polarised) on 16 vCPUs, summing to 17 min.", "r²SCAN single point, 2 runs (22 atoms): 6 s (108 k-points) and 10 s (48 k-points) on 4 vCPUs (AMD EPYC).", "Together these used 11 vCPU-hours.", "Its runs, timed or not, include those on the perfect crystal."]}}